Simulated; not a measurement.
{"formula": "FeRh2Pt6", "space_group": "P4_2/mnm", "property": "orbital make-up of the electronic states", "method": {"name": "r²SCAN, with Löwdin's projections of the states", "program": "our DFT code", "known_error": "In our tests on 61 crystals, our DFT code and VASP agreed within 0.05 eV on a centre and 1 point on a share nine times in ten, but another choice of orbitals often changes a share by 10 to 60% of itself, and typically moves a centre by 0.1 eV, or by 0.3 for an early metal's d and 0.7 for a metal's p."}, "notes": ["Our DFT code projects the states on free atoms' orbitals, made orthogonal by Löwdin's method, and our own script averages over energy, so counts and shares are approximate.", "A shell's centre is the mean energy of the middle 80% of its filled states, over all its element's atoms, and its marks are the means around their 10% and 90% points. Its count includes its share of the bonds, so a formally empty shell has one too.", "Energies are from the Fermi level, and states are counted down to −12 eV. A shell may have gaps between its marks, so its centre is a mean and needn't be a level. Weight in a distant band can pull a mark far out, and the centre too.", "Densities of states are of both spins, and are converged to about 5%, except beside narrow peaks and in dips. Those at the Fermi level are averaged over about 0.1 eV, so beside a steep edge they take in its tail.", "The rest of the states lies in shells that aren't named, such as most elements' outer s, or in no orbital, as between the atoms. Most metals' empty p shells aren't projected on, so their neighbours' counts and shares take in part of that weight.", "These states are calculated without spin–orbit coupling, which would split Pt 5d.", "The remaining notes are on the crystal's structure and ground state.", "r²SCAN puts the magnetic metals Cr, Fe and Co too low in energy beside many of their compounds, so one that has been made can seem unstable, most of all where that element is among its competing phases.", "r²SCAN can give a metal moments that are too large, or that the real one lacks, and can choose the wrong order."], "structure": {"cell": {"a": 8.269, "c": 3.862}, "sites": [["Fe", "2a", 0, 0, 0], ["Rh", "4f", 0.3377, 0.3377, 0], ["Pt", "4g", 0.3389, 0.6611, 0], ["Pt", "8i", 0.0011, 0.3273, 0]], "relaxed_in": "r²SCAN", "starting_structure": "a calculated one from the Alexandria database"}, "values": {"filled_shells": {"Fe 3d": {"electrons_per_atom": 6.4, "centre_eV": -3.85, "lower_mark_eV": -5.9, "upper_mark_eV": -1.1}, "Rh 4d": {"electrons_per_atom": 8.2, "centre_eV": -2.65, "lower_mark_eV": -5.7, "upper_mark_eV": -0.5}, "Pt 5d": {"electrons_per_atom": 8.9, "centre_eV": -3.58, "lower_mark_eV": -6.1, "upper_mark_eV": -0.9}}, "states_at_the_fermi_level_per_eV_per_atom": 0.83, "mean_states_per_eV_per_atom_in_ranges_from_the_fermi_level": {"−1.5 to 0 eV": 1.22, "−0.3 to 0 eV": 1.0, "0 to 0.3 eV": 0.85, "0 to 1.5 eV": 0.8}, "shares_at_the_fermi_level_percent": {"Pt 5d": 58, "Rh 4d": 32, "Fe 3d": 3, "the rest": 7}, "states_at_the_fermi_level_per_eV_per_atom_of_its_element": {"Fe 3d": 0.2, "Rh 4d": 1.2, "Pt 5d": 0.72}}, "ground_state": {"method": "r²SCAN", "program": "our DFT code", "energy_above_hull_meV_per_atom": 2, "magnetic_order": "ferromagnetic"}, "notes_on_the_results": {"notes": ["Within 1.5 eV of the Fermi level the density of states, per eV and atom and averaged over about 0.1 eV, is highest (1.52) at −0.55 eV. Within 1.5 eV of the Fermi level it is lowest (0.45) at the upper end of that range."]}, "run_times": {"this_property": ["Our DFT code, r²SCAN single point with density of states (18 atoms, 225 k-points, 1,088-point k-mesh for the density of states, spin-polarised): 1.8 min on 16 vCPUs (AMD EPYC)."]}}